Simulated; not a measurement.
{"formula": "Ba3CdTe2O9", "space_group": "P-3m1", "property": "plasma frequency and Fermi velocity", "method": {"name": "r²SCAN", "program": "The DFT code and BoltzTraP2 26.3.1", "known_error": "In our tests on 28 metals, its plasma frequencies missed the measured ones by 13% in the median and were mostly too high, most of all in the magnets Fe and FeSn, at 1.7 and 2.6 times the measured."}, "caution": "Some of these results are doubtful; see the notes after them.", "values": {"plasma_frequency_eV": null, "rms_fermi_velocity_1e5_m_per_s": null, "resistivity_times_mean_free_path_1e-16_ohm_m2": null}, "structure": {"cell": {"a": 5.998, "c": 7.306}, "sites": [["Ba", "1a", 0, 0, 0], ["Ba", "2d", "1/3", "2/3", 0.3334], ["Cd", "1b", 0, 0, 0.5], ["Te", "2d", "1/3", "2/3", 0.8279], ["O", "3e", 0.5, 0, 0], ["O", "6i", 0.1781, 0.8219, 0.6778]], "relaxed_in": "r²SCAN", "starting_structure": "a calculated one from the Alexandria database"}, "ground_state": {"method": "r²SCAN", "program": "dft", "energy_above_hull_meV_per_atom": 87, "magnetic_order": "none"}, "notes_on_the_results": {"notes": ["BoltzTraP2 interpolated the bands from 16754 irreducible k-points. The sums over the Fermi surface are at 300 K, without spin–orbit coupling. The plasma frequency is Drude's, unscreened. All electrons are taken to have one mean free path λ, which isn't calculated. Correlations that make electrons heavier are left out. The figures below failed a check, so they are only a guide, and aren't given as values.", "The plasma frequency is 0.88 eV in the ab plane and 0.23 along c, with a root mean square of 0.73. The root-mean-square velocity is 5.32 × 10⁵ m/s. On their own k-mesh, these sums have 0.011 states per eV and atom at the Fermi level.", "The resistivity times λ is 341 × 10⁻¹⁶ Ω m² in the ab plane and 4500 along c, with a harmonic mean of 493. A product of over 999 isn't given as a value, since it is only rough, and the k-mesh's noise can make it far too low.", "With under 0.02 states per eV and atom at the Fermi level the sums are unsure, since the k-meshes may miss or misjudge such small pockets of carriers.", "These figures aren't quite converged: between the two densest k-meshes that were used, the lowest, the middle and the highest plasma frequency differ by 0.00, 0.03 and 0.03 eV, and their root mean square by 3%.", "The remaining notes are on the crystal's structure and ground state.", "The ground state's bands, in r²SCAN, touch or overlap only slightly, and that functional can close a real gap."]}, "run_times": {"this_property": ["r²SCAN single point with band energies, 27 runs (15 atoms, 243 k-points): from 10 s (bands at 55 k-points) to 83 s (bands at 1,523 k-points) on 16 vCPUs (Intel Xeon), summing to 19 min.", "BoltzTraP2, band interpolation and Boltzmann transport, 5 runs (15 atoms, 2 bands): from 3 s (55 irreducible k-points) to 33 s (2,164 irreducible k-points) on 4 vCPUs (AMD EPYC), summing to 46 s.", "BoltzTraP2, band interpolation and Boltzmann transport, 2 runs (15 atoms, 2 bands): 3.2 min (5,438 irreducible k-points) and 29 min (16,754 irreducible k-points) on 32 vCPUs.", "Together these used 22 vCPU-hours."]}}